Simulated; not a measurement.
{"formula": "CaAu4Ga2Al", "space_group": "R-3m", "property": "orbital make-up of the electronic states", "method": {"name": "r²SCAN, with Löwdin's projections of the states", "program": "our DFT code", "known_error": "In our tests on 61 crystals, our DFT code and VASP agreed within 0.05 eV on a centre and 1 point on a share nine times in ten, but another choice of orbitals often changes a share by 10 to 60% of itself, and typically moves a centre by 0.1 eV, or by 0.3 for an early metal's d and 0.7 for a metal's p."}, "notes": ["Our DFT code projects the states on free atoms' orbitals, made orthogonal by Löwdin's method, and our own script averages over energy, so counts and shares are approximate.", "A shell's centre is the mean energy of the middle 80% of its filled states, over all its element's atoms, and its marks are the means around their 10% and 90% points. Its count includes its share of the bonds, so a formally empty shell has one too.", "Energies are from the Fermi level, and states are counted down to −12 eV, or −17 for Ga 4s, Ga 4p and Al 3p. A shell may have gaps between its marks, so its centre is a mean and needn't be a level. Weight in a distant band can pull a mark far out, and the centre too.", "Densities of states are of both spins, and are converged to about 5%, except beside narrow peaks and in dips. Those at the Fermi level are averaged over about 0.1 eV, so beside a steep edge they take in its tail.", "The rest of the states lies in shells that aren't named, such as most elements' outer s, or in no orbital, as between the atoms. Most metals' empty p shells aren't projected on, so their neighbours' counts and shares take in part of that weight.", "The empty d shell of Ca is projected on for the shares, and not for the counts.", "The d shell of Ca is wide enough to take in part of the neighbours' states, so its weight at the Fermi level can be too high.", "These states are calculated without spin–orbit coupling, which would split Au 5d."], "values": {"filled_shells": {"Au 5d": {"electrons_per_atom": 9.6, "centre_eV": -5.25, "lower_mark_eV": -6.7, "upper_mark_eV": -3.7}, "Ga 4s": {"electrons_per_atom": 1.5, "centre_eV": -6.25, "lower_mark_eV": -9.1, "upper_mark_eV": -1.3}, "Ga 4p": {"electrons_per_atom": 2.4, "centre_eV": -3.45, "lower_mark_eV": -7.1, "upper_mark_eV": -0.6}, "Al 3p": {"electrons_per_atom": 2.3, "centre_eV": -4.74, "lower_mark_eV": -8.5, "upper_mark_eV": -0.7}}, "states_at_the_fermi_level_per_eV_per_atom": 0.29, "mean_states_per_eV_per_atom_in_ranges_from_the_fermi_level": {"−1.5 to 0 eV": 0.32, "−0.3 to 0 eV": 0.3, "0 to 0.3 eV": 0.32, "0 to 1.5 eV": 0.32}, "shares_at_the_fermi_level_percent": {"Ga 4p": 30, "Ca 3d": 14, "Al 3p": 14, "Au 5d": 13, "Ga 4s": 7, "the rest": 22}, "states_at_the_fermi_level_per_eV_per_atom_of_its_element": {"Ca 3d": 0.31, "Au 5d": 0.075, "Ga 4s": 0.079, "Ga 4p": 0.34, "Al 3p": 0.31}}, "structure": {"cell": {"a": 4.418, "c": 27.247}, "sites": [["Ca", "3a", 0, 0, 0], ["Au", "6c", 0, 0, 0.1389], ["Au", "6c", 0, 0, 0.4036], ["Ga", "6c", 0, 0, 0.2576], ["Al", "3b", 0, 0, 0.5]], "relaxed_in": "r²SCAN", "starting_structure": "a calculated one from the Alexandria database"}, "ground_state": {"method": "r²SCAN", "program": "our DFT code", "energy_above_hull_meV_per_atom": 85, "magnetic_order": "none"}, "notes_on_the_results": {"notes": ["Within 1.5 eV of the Fermi level the density of states, per eV and atom and averaged over about 0.1 eV, is highest (0.42) at +0.70 eV. Within 1.5 eV of the Fermi level it is lowest (0.26) at +1.10 eV."]}, "run_times": {"this_property": ["Our DFT code, r²SCAN single point with density of states, 2 runs (8 atoms, 9×9×9 k-mesh, 17×17×17 k-mesh for the density of states): 26 to 43 s each on 16 vCPUs (AMD EPYC).", "Of these, the runs added for the analysis of the shells (methods run: r²SCAN) used 11 vCPU-minutes.", "Of these, the runs added for the analysis of the Fermi level (methods run: r²SCAN) used 6.9 vCPU-minutes.", "A calculation may also rest on runs that weren't added for it."]}}